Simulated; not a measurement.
{"step": "Co(NO)* → Co* + NO*", "covered_by": "Si*, 18 in the cell, or 15.4 a nm²", "face": "CoSi(100)", "about": "Part of a network of reactions for the thermal atomic layer deposition of CoSi on itself. The slab was cut from the crystal at rev-vdW-DF2's lattice (a = 4.419 Å), and is 7.5 Å thick, with its lowest 50% of atoms held and Co and Si outermost. In rev-vdW-DF2 it had the lowest surface energy, by only 1 to 3%, of 29 endings of 6 low-index faces that aren't polar, each in its smallest cell, at chemical potentials midway between those of the film's equilibria with its two neighbouring solids. In rev-vdW-DF2's tests of this slab with Cl, CO and an adatom, a finer k-mesh than the energies' moved an energy of adsorption by up to 0.008 eV (0.5%), a wider cell (where the site was the same) by 0.005 eV (0.3%), and more held layers by 0.01 eV (0.7%), where the percentages are of those energies' mean size. The clean slab has no moment in rev-vdW-DF2, but r²SCAN+rVV10 has a magnetic state that is 20 meV an atom lower, which isn't used.", "method": "Plane-wave PAW DFT in our DFT code. rev-vdW-DF2 made the structures and vibrations, from starts that learned potentials proposed, and r²SCAN+rVV10, optB88-vdW and RPBE are single points on those structures. optB88-vdW is close kin to rev-vdW-DF2, so their agreement shows little. RPBE has no dispersion, so it binds large fragments too weakly, to the slab and to each other. A star marks what is adsorbed. Energies are electronic, with no zero-point energy unless they say so. PET-MAD ran with D3 dispersion. The slab is Co48Si48, with its lowest 48 atoms held, in a cell of 1.17 nm² by 25 Å, with a dipole correction. Its k-mesh is 2×2 shifted for structures and 3×3 for energies, which are extrapolated from a Gaussian smearing of 0.2 eV. Each energy had a search for lower electronic states. rev-vdW-DF2's also tested for a magnet, and the other methods have spin only where it found one. In a bond or a structure the slab's atoms are marked (s) and the layer's (l), and z is from the slab's highest atom under the layer alone. Atoms count as bonded within 1.22 times the sum of their covalent radii plus 0.1 Å, and hollows of different stacking aren't told apart. Wavenumbers are with the slab held still, so by the reduced mass the stretch of a bond to one of its atoms is too low, by up to about half where that atom is much the lighter. The layer is held still too, so the stretch of a heavy atom's bond to one of its light atoms can be several times too low. The layer serves as the surface. Its atoms stay near their places in the lowest arrangement found in which all touch the slab, and none of the slab's moves by over about 1.8 Å. Each energy is taken against that layer alone. Whatever the equation names is added to the whole layer. Whether such a layer would form, or last at a process's temperature, isn't tested here. Each reactant and product is at its lowest found, in a cell of its own with the whole layer.", "the_layer_alone_in_rev-vdW-DF2": {"copies_by_their_bonds": {"Si to 1 Co and 1 Si": 10, "Si to 1 Co and 2 Si": 2, "Si to 2 Co and 2 Si": 2, "Si to 2 Co and 3 Si": 2, "Si to 2 Co and 1 Si": 1, "Si to 1 Co": 1}, "contacts_of_bonding_length_between_copies": {"Si–Si": 27}}, "search": "The learned potential PET-MAD began 18 scans and 40 guesses with the bonds half made, and refined the lowest. DFT tried 2 of its lowest paths, and a lower one may exist. Moves between sites are taken to be faster than the step.", "known_errors": ["Against 15 barriers of small molecules on Ru, Rh, Ir and NiAl, derived from measurements (three are those of functionals that match molecular beams, one of them RPBE), the mean absolute error was 0.41 eV (46% of the mean size) in rev-vdW-DF2, 0.50 (55%) in r²SCAN+rVV10, 0.35 (39%) in optB88-vdW and 0.16 (18%) in RPBE. On average rev-vdW-DF2 put the 7 from the gas 0.56 eV (77%) too low, the 5 splittings on the surface 0.29 eV (31%) too low and the 3 recombinations 0.28 eV (22%) too high. In rev-vdW-DF2, 29 differences between them of over 0.2 eV (0.87 on average) were 58% off, and 86% had the right sign. So rev-vdW-DF2 missed our pass mark (0.2 eV and 25%, with differences under 50% off and 85% right in sign). RPBE met it. Trends between faces are barely tested. No measured case had a halogen, a precursor or a large ligand, or was on Mo or a silicide.", "In all 26 whole reactions that were checked against tabulated enthalpies (of metal halides, carbonyls and RuO₄), all four methods put the way from the gaseous precursor to the film too far uphill, by a mean 1.6 to 1.9 eV a molecule (47% to 57% of the mean size). Their spread doesn't show this error, and how it's shared among the steps is unknown.", "That check is of clean faces. Among spectators only two values were checked, water's binding among O on Ru and CO's barrier to burning among O on Rh (with 0.44 of a layer, against the measured 0.5), and the mean absolute error was 0.18 eV (20% of the mean size) in rev-vdW-DF2, 0.33 (37%) in r²SCAN+rVV10, 0.18 (21%) in optB88-vdW and 0.27 (30%) in RPBE. These are too few for a pass.", "A lower arrangement may exist. A fragment that is no step's reactant has seldom had such a start.", "Of 161 random states and tops on covered faces, a search twice as long from another seed found one lower by over 0.1 eV for 29 (18%), by 1.12 eV at most, and only a higher one for 25. It found one for 1 of the 2 that had none.", "In 14 random cases with no spin in the narrower cells, VASP's r²SCAN+rVV10 gave the saddles' heights over their two ends within 0.008 eV of this program's on average (1.0% of their mean size), and 0.04 eV at worst."], "outcome": "The top is a saddle that was converged on DFT's forces, with a negative curvature along its mode. DFT relaxations from its two sides gave the structures before and after it. Those could stop at 0.05 eV/Å, so either may be a shelf and no true minimum.", "top_above_the_reactants_eV": {"covered": {"rev-vdW-DF2": 0.84, "r²SCAN+rVV10": 0.89, "optB88-vdW": 0.87, "RPBE": 0.83, "range": "0.06 eV, 7% of their mean size (0.05 eV without RPBE)"}, "clean": {"rev-vdW-DF2": 0.75, "r²SCAN+rVV10": 0.84, "optB88-vdW": 0.72, "RPBE": 0.66}}, "top_above_the_products_eV": {"covered": {"rev-vdW-DF2": 1.74, "r²SCAN+rVV10": 2.04, "optB88-vdW": 1.83, "RPBE": 1.41, "range": "0.63 eV, 36% of their mean size (0.30 eV without RPBE)"}, "clean": {"rev-vdW-DF2": 0.18, "r²SCAN+rVV10": 0.15, "optB88-vdW": 0.16, "RPBE": 0.3}}, "reaction_energy_eV": {"covered": {"rev-vdW-DF2": -0.9, "r²SCAN+rVV10": -1.15, "optB88-vdW": -0.97, "RPBE": -0.58, "range": "0.57 eV, 63% of their mean size (0.25 eV without RPBE)", "signs": "agree"}, "clean": {"rev-vdW-DF2": 0.57, "r²SCAN+rVV10": 0.69, "optB88-vdW": 0.56, "RPBE": 0.36}}, "rise_of_the_top_from_the_clean_face_eV": {"rev-vdW-DF2": -1.0, "r²SCAN+rVV10": -1.2, "optB88-vdW": -0.97, "RPBE": -0.69, "range": "0.51 eV, 53% of their mean size (0.23 eV without RPBE)", "signs": "agree"}, "rates": {"about": "By transition-state theory, at kT/h over the highest in free energy of the top and the two sides, with no tunnelling, diffusion or count of equivalent paths. Where two fragments meet, a constant is per site, and is to be multiplied by both coverages. The adsorbate's atoms vibrate harmonically on a rigid slab, with imaginary modes and those under 50 cm⁻¹ raised to that, which understates the entropy of what is loosely bound. They leave out the layer's own vibrations and the entropy of its arrangements.", "°C": [200, 300, 400], "forward": {"rev-vdW-DF2_zero_point_change_to_the_top_eV": -0.04, "rev-vdW-DF2_prefactor_over_the_top_at_300_°C_per_s": "1.0e+13", "log10_rate_constant_per_s": {"rev-vdW-DF2": [4.4, 5.9, 7.0], "r²SCAN+rVV10": [3.9, 5.6, 6.7], "optB88-vdW": [4.2, 5.8, 6.9], "RPBE": [4.5, 6.1, 7.1], "range": [0.6, 0.5, 0.4], "range_without_RPBE": [0.5, 0.3, 0.3]}}, "backward": {"rev-vdW-DF2_zero_point_change_to_the_top_eV": -0.05, "rev-vdW-DF2_prefactor_over_the_top_at_300_°C_per_s": "1.2e+13", "log10_rate_constant_per_s": {"rev-vdW-DF2": [-5.1, -1.9, 0.4], "r²SCAN+rVV10": [-8.2, -4.4, -1.8], "optB88-vdW": [-6.0, -2.6, -0.2], "RPBE": [-1.5, 1.1, 2.9], "range": [6.7, 5.5, 4.7], "range_without_RPBE": [3.1, 2.5, 2.2]}}}, "in_rev-vdW-DF2": {"apart": {"Co(NO)*": "Co to 5 Si; N to 1 Si; O to 1 Si", "Co*": "Co to 2 Co and 6 Si", "NO*": "N to 2 Si; O to 1 Si"}, "along_the_path": {"before": {"eV_against_the_top_on_the_structures_mesh": -0.38, "parting_Co1–N2_Å": 2.02, "bonded": "Co to 2 Co and 6 Si; N to 1 Si; O to 1 Si"}, "top": {"eV_against_the_top_on_the_structures_mesh": 0.0, "parting_Co1–N2_Å": 2.76, "bonded": "Co to 2 Co and 6 Si; N to 1 Si; O to 1 Si"}, "after": {"eV_against_the_top_on_the_structures_mesh": -1.77, "parting_Co1–N2_Å": 3.29, "bonded": "Co to 2 Co and 6 Si; N to 2 Si; O to 1 Si"}}, "at_the_top": {"bonds_to_the_slab_Å": {"Co1–Si(l)": [2.26, 2.29, 2.31, 2.38], "Co1–Si(s)": [2.27, 2.29], "Co1–Co(s)": [2.69, 2.72], "N2–Si(l)": [1.77], "O3–Si(l)": [1.72]}, "own_bonds_Å": {"N2–O3": 1.44}, "bader_charge_e": -2.25, "bader_charges_e": {"Co1": -0.56, "N2": -0.75, "O3": -0.94}, "work_function_eV": {"the_layer_alone": 4.58, "with_it": 5.02}, "moment_of_the_cell_μB": 0.38, "wavenumbers_cm-1": "247i 140 233 234 254 289 505 554 756", "structure_Å": "Co1 0.00 0.00 1.13; N2 0.38 -1.22 3.57; O3 1.78 -0.90 3.60; Co(s) -1.66 0.16 -1.03; Si(s) 0.49 -0.81 -0.95; Si(s) 0.01 1.82 -0.22; Co(s) 2.17 0.82 -0.23; Si(l) 2.10 -0.22 2.05; Si(l) 0.05 -2.16 2.12; Si(l) -2.13 0.75 1.24; Si(l) -0.02 1.86 2.47"}}, "doubts": ["Some of these results are doubtful; see the notes after them."], "notes_on_the_results": {"doubts": ["Co(NO)* moves an atom of the slab or the layer by 0.82 Å, so it doesn't simply lie on the face as that was cut.", "Co* moves distant atoms of the slab or the layer by up to 0.74 Å, so its energy may include a change of the face itself.", "Co* on the clean face has a moment, but r²SCAN+rVV10 would make the whole slab a magnet. So that method ran without spin, and its energy includes rev-vdW-DF2's change with spin, of -0.08 eV.", "NO* moves distant atoms of the slab or the layer by up to 0.58 Å, so its energy may include a change of the face itself.", "The top moves distant atoms of the slab or the layer by up to 0.72 Å, so its energy may include a change of the face itself.", "The top has a moment, but r²SCAN+rVV10 would make the whole slab a magnet. So that method ran without spin, and its energy includes rev-vdW-DF2's change with spin, of -0.01 eV.", "The top had the program's warning on its electronic state: cancelled moments.", "The clean face's top has a moment, but r²SCAN+rVV10 would make the whole slab a magnet. So that method ran without spin, and its energy includes rev-vdW-DF2's change with spin, of -0.08 eV."]}, "run_times": ["a search for a fragment's layers with the learned potential PET-MAD (120 atoms): 4,148 s on 16 vCPUs (AMD EPYC).", "anneals by molecular dynamics, and relaxations with a learned potential, and not DFT (114 atoms): 152 s on one shared H100.", "relaxations with a learned potential, and not DFT (114 atoms): 2 s on one shared H100.", "rev-vdW-DF2 relaxation of a slab in our DFT code, 5 runs (114 atoms): 94 to 194 s each on 16 vCPUs (AMD EPYC).", "rev-vdW-DF2 single point on a slab in our DFT code, with a search for lower electronic states, 4 runs (114 to 117 atoms): 40 to 974 s each on 16 vCPUs (AMD EPYC, Intel Xeon).", "a search for a fragment's poses with the learned potential PET-MAD (117 atoms): 1,614 s on 16 vCPUs (Intel Xeon).", "a search for a step's saddles with the learned potential PET-MAD (117 atoms): 1,783 s on 16 vCPUs (AMD EPYC).", "rev-vdW-DF2 search for a saddle and its ends in our DFT code, with the learned potential PET-MAD choosing the steps (117 atoms): 5,586 s on 16 vCPUs (AMD EPYC).", "r²SCAN+rVV10 single point on a slab in our DFT code, with a search for lower electronic states, 2 runs (114 to 117 atoms): 143 to 251 s each on 16 vCPUs (AMD EPYC, Intel Xeon).", "optB88-vdW single point on a slab in our DFT code, with a search for lower electronic states (114 atoms): 145 s on 16 vCPUs (Intel Xeon).", "RPBE single point on a slab in our DFT code, with a search for lower electronic states (114 atoms): 122 s on 16 vCPUs (Intel Xeon).", "rev-vdW-DF2 single point on a slab in our DFT code, with a search for lower electronic states (117 atoms): 545 s on 32 vCPUs (Intel Xeon).", "optB88-vdW single point on a slab in our DFT code, with a search for lower electronic states (117 atoms): 351 s on 32 vCPUs (Intel Xeon).", "RPBE single point on a slab in our DFT code, with a search for lower electronic states (117 atoms): 407 s on 32 vCPUs (Intel Xeon).", "rev-vdW-DF2 force constants of an adsorbate by finite differences in our DFT code (117 atoms): 2,068 s on 16 vCPUs (Intel Xeon)."]}